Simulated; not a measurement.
{"formula": "Sr2LaNbN4", "space_group": "Pmn2_1", "property": "electronic permittivity and Born charges", "method": {"name": "HSE06 perturbation theory, with the ions held, on the structure from r²SCAN", "program": "dft", "known_error": "In our tests of HSE06 on 19 crystals without moments, the electronic permittivity was typically 2% from the measured one, and at worst 35% too low."}, "notes": ["The indices and the reflectance, at normal incidence, hold well below the gap and above the vibrations, and the polarisability is by Clausius and Mossotti's relation. A single permittivity is a mean over directions, and the single index and the reflectance follow from the mean electronic permittivity. The principal indices are listed lowest first, and the birefringence is their spread.", "Tensors have x along a and y in the plane of a and b, and a Born tensor is that of the atom at its site's listed position, with a row for each direction of the field. An element's sites are numbered in the structure's order.", "The structure's stability wasn't tested in HSE06.", "The remaining notes are on the crystal's structure and ground state.", "The gap in r²SCAN is typically 20 to 30% too narrow, by our tests."], "structure": {"cell": {"a": 7.767, "b": 7.113, "c": 5.64}, "sites": [["Sr", "4b", 0.2448, 0.1664, 0], ["La", "2a", 0, 0.3614, 0.494], ["Nb", "2a", 0, 0.6736, 0.9693], ["N", "2a", 0, 0.4047, 0.0546], ["N", "2a", 0, 0.6668, 0.6284], ["N", "4b", 0.2191, 0.8053, 0.0438]], "relaxed_in": "r²SCAN", "starting_structure": "a calculated one from the Alexandria database"}, "values": {"electronic_permittivity": 5.16, "refractive_index": 2.27, "principal_refractive_indices": [2.19, 2.3, 2.321], "birefringence": 0.131, "reflectance_below_the_gap": 0.151, "electronic_polarisability_Å3_per_formula_unit": 21.6, "electronic_permittivity_tensor": [[5.39, 0, 0], [0, 4.8, 0], [0, 0, 5.29]], "born_charges_e": [{"site": "Sr", "mean": 2.33, "tensor": [[2.05, 0.25, 0.02], [0.02, 2.6, 0.08], [0.2, 0.21, 2.35]]}, {"site": "La", "mean": 3.78, "tensor": [[4.33, 0, 0], [0, 3.01, 0.08], [0, 0.94, 3.99]]}, {"site": "Nb", "mean": 3.48, "tensor": [[4.21, 0, 0], [0, 2.73, 0.16], [0, -0.32, 3.49]]}, {"site": "N1", "mean": -2.82, "tensor": [[-1.75, 0, 0], [0, -3.43, 0.47], [0, 0.95, -3.28]]}, {"site": "N2", "mean": -2.93, "tensor": [[-1.83, 0, 0], [0, -2.26, -0.32], [0, -0.75, -4.69]]}, {"site": "N3", "mean": -3.09, "tensor": [[-4.53, -0.61, -0.33], [-0.52, -2.62, -0.24], [-0.57, -0.33, -2.11]]}]}, "ground_state": {"method": "r²SCAN", "program": "dft", "energy_above_hull_meV_per_atom": 21, "magnetic_order": "none"}, "run_times": {"this_property": ["HSE06 single point (16 atoms, 16 k-points): 19 s on 16 vCPUs (AMD EPYC).", "HSE06 DFPT permittivity and Born charges with their ground state (16 atoms, 16 k-points, further k-points of its own for the field's response): 83 s on 16 vCPUs (AMD EPYC).", "Together these used 27 vCPU-minutes."]}}